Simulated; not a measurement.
{"film": "amorphous In–Ga–Zn oxide (In:Ga:Zn = 1:2:1)", "defect": "an oxygen vacancy", "method": "Plane-wave PAW DFT in VASP 6.6.1, with the potentials In_d, Ga_d_GW, Zn, O and H, at 450 eV, in a periodic amorphous cell of about 72 metal atoms, made self-consistent at the one k-point (¼, ¼, ¼). Each run begins with a rough one in PBEsol, which in a charged cell gives a BRMIX warning, as it starts from neutral atoms. Every run is a single point at a structure that r²SCAN relaxed in our DFT code, in a cell that a learned potential had quenched. A defect's structure is a minimum from a search about one site. It needn't be the lowest there, nor its charge the stable one. The cell has one defect for about 100 O, and a uniform background cancels any charge. Its O are matched to the perfect film's by the least movement, which also names any vacant site, and a distance from the defect is from the nearest of that site and its H. The O K edge is the absorption of X-rays by one O's 1s electron, in the dipole approximation, as the mean of three polarisations. The cell is made self-consistent, without spin, with a whole 1s electron or half of one taken from that O and from the cell, in the meta-GGA r²SCAN or LAK. With that density held, the empty levels are found at four special k-points. A line's energy is its level, plus the cost in total energy of the whole hole in the same functional, plus one constant for each method, which puts crystalline ZnO's highest peak at 537.6 eV, the median of seven published spectra, which span 1.1 eV. Lines are Gaussians, 1 eV wide at half height, and there are no vibrations or excitations of a second electron. Everything is for 528 to 548 eV. The edge is where the cross-section first reaches 0.25 Mb, the mean energy is weighted by it, and a peak is a maximum that stands out by 3% of the highest. An initial-state shift is the depth of r²SCAN's 1s level with no hole, less the mean in the perfect cell. For that, the levels of the half of the atoms that lie furthest from the defect are aligned with the perfect cell's. The O is the hydroxyl's, or at a vacancy the one within 4 Å whose level the vacancy changes most, up or down. It's compared with the O at the same site of the perfect film. A film's spectrum would be the mean over all its O. The initial-state shifts aren't corrected for the charged defect's periodic images or background. In, Ga and Zn count as bonded to O within 2.65, 2.35 and 2.5 Å, and to H within 2.45, 2.2 and 2.25, and H to O within 1.3.", "film's_making": "The film is modelled by 8 cubic, periodic and stoichiometric cells of 171 atoms, with no surface and no hydrogen of their own. A learned potential cooled each from a melt, at 10 K/ps from 1,900 to 700 K, at no pressure. r²SCAN relaxed the cells to zero pressure, though a cube keeps a shear stress of about 1 GPa, and aged them: it put a vacancy (neutral, and +2) or a proton at each O, or a hydride beside each metal atom, relaxed, undid that and relaxed again, and kept any form that was over 0.04 eV lower with no O–O or metal–metal bond. A wider search can still find lower ones. A sputtered or ALD film isn't made so, and its structure may differ.", "known_errors": "At three sites in r²SCAN with a whole hole, a 3×3×3 mesh in place of the four k-points changed the cross-section by 1% on average, and moved the edge and peaks by at most 0.1 eV, though a faint peak can come or go. No larger cell was tried, and no second code has repeated a spectrum.", "lab_check": "Six measured peaks of crystalline β-Ga₂O₃, In₂O₃ and Mg(OH)₂ were compared with our nearest ones. On the scale that we had fixed beforehand, from the highest peaks of ZnO and MgO, r²SCAN's with a whole hole were 1.0 eV off on average, or 30% of the peaks' spacing, which misses our bar of 15%. That matched different peaks of MgO, so after seeing the spectra we set the scale here on ZnO alone. On it the miss is 0.5 eV (15%) with a whole hole in either functional, which is no fresh test. Half a hole does as well on the oxides, but gives no separate first peak in the hydroxide. The heights weren't checked, and we found no measured spectrum of a film like these or of a defect.", "series": "O K edges: oxygen vacancies in amorphous In–Ga–Zn oxide (In:Ga:Zn = 1:2:1)", "cell": {"name": "cell 1, site 132", "atoms_with_no_defect": "In18 Ga36 Zn18 O99", "side_Å": 12.86, "film's_density_g/cm³": 5.66}, "charge": "+2", "metals_about_the_vacant_site_in_the_perfect_film": "Ga2Zn", "atoms_within_4_Å_of_the_defect_or_described_below,_by_their_numbers_in_this_cell,_xyz_in_Å": "the vacant site: 0.00 0.00 0.00; O 88: 0.55 1.74 -0.50; Zn 63: 1.90 0.39 -1.11; Ga 26: -1.30 1.66 -0.83; Ga 25: 0.16 -2.10 0.95; O 72: 1.62 -1.67 -0.15; O 116: -0.19 -0.89 2.33; O 81: -1.39 0.61 -2.32; O 113: -1.50 -2.46 0.18; Ga 19: 0.19 0.84 2.90; O 160: -2.85 1.17 0.04; Ga 32: 1.32 2.84 0.85; O 86: 1.68 1.71 2.24; O 154: -1.30 1.84 2.46; O 90: 1.91 -0.63 -2.78; O 143: -0.23 -2.42 -2.65; Zn 66: -2.96 0.92 2.00; Ga 46: -1.65 -2.97 -1.63; In 4: 1.72 -2.72 -2.04; Ga 53: -3.02 -0.28 -2.46; O 100: 3.00 -1.24 2.20; O 74: 3.78 0.71 -0.76", "O": "atom 72", "is": "the most changed O within 4 Å", "neighbours_(and_how_many_O_each_metal_has)": "Ga at 1.88 Å (4 O), Ga at 1.94 Å (4 O), In at 2.16 Å (5 O), Zn at 2.29 Å (4 O)", "from_the_defect_Å": 2.33, "in_the_perfect_film": "Ga at 1.84 Å (4 O), Ga at 1.93 Å (5 O), In at 2.10 Å (5 O), Zn at 2.30 Å (5 O)", "moved_from_there_Å": 0.23, "initial-state_shift_in_r²SCAN_eV": 1.05, "of_which_the_change_from_the_perfect_film_eV": 0.88, "absorption_in_the_perfect_film": {"cross-section_in_Mb_at_every_0.5_eV_from_528_eV": {"r²SCAN, whole hole": "0.00 0.00 0.00 0.00 0.00 0.00 0.01 0.03 0.07 0.15 0.33 0.54 0.76 1.12 1.27 1.01 0.79 0.82 1.01 1.13 1.04 0.86 0.81 0.72 0.54 0.45 0.43 0.41 0.35 0.28 0.26 0.29 0.32 0.31 0.33 0.35 0.37 0.38 0.38 0.40 0.39", "r²SCAN, half a hole": "0.00 0.00 0.00 0.00 0.00 0.01 0.02 0.05 0.10 0.18 0.29 0.39 0.58 0.88 1.07 1.03 0.94 1.03 1.14 1.24 1.23 1.15 1.12 1.00 0.76 0.66 0.64 0.57 0.44 0.35 0.35 0.37 0.37 0.38 0.39 0.40 0.42 0.43 0.45 0.45 0.44", "LAK, whole hole": "0.00 0.00 0.00 0.00 0.00 0.00 0.01 0.03 0.08 0.17 0.35 0.54 0.76 1.12 1.23 0.96 0.76 0.83 1.02 1.07 0.96 0.81 0.77 0.69 0.52 0.43 0.41 0.38 0.33 0.27 0.25 0.28 0.31 0.31 0.33 0.35 0.36 0.37 0.37 0.39 0.39"}, "peaks_in_eV_(and_Mb)": {"r²SCAN, whole hole": "534.9 (1.28), 537.5 (1.13)", "r²SCAN, half a hole": "535.1 (1.08), 537.7 (1.26)", "LAK, whole hole": "534.8 (1.25), 537.4 (1.07)"}, "edge_eV": {"r²SCAN, whole hole": 532.8, "r²SCAN, half a hole": 532.81, "LAK, whole hole": 532.74}, "mean_energy_eV": {"r²SCAN, whole hole": 538.75, "r²SCAN, half a hole": 539.13, "LAK, whole hole": 538.72}}, "absorption_with_the_defect": {"cross-section_in_Mb_at_every_0.5_eV_from_528_eV": {"r²SCAN, whole hole": "0.00 0.00 0.00 0.00 0.00 0.00 0.00 0.01 0.06 0.16 0.41 0.77 1.04 1.28 1.44 1.20 0.88 0.86 0.97 1.04 0.94 0.76 0.64 0.61 0.52 0.40 0.34 0.31 0.31 0.29 0.25 0.23 0.22 0.22 0.23 0.26 0.30 0.34 0.38 0.42 0.46", "r²SCAN, half a hole": "0.00 0.00 0.00 0.00 0.00 0.00 0.01 0.03 0.07 0.18 0.35 0.53 0.71 1.06 1.44 1.31 1.10 1.14 1.30 1.28 1.18 1.02 0.92 0.91 0.77 0.57 0.48 0.46 0.42 0.35 0.30 0.27 0.26 0.26 0.28 0.32 0.35 0.39 0.43 0.47 0.48", "LAK, whole hole": "0.00 0.00 0.00 0.00 0.00 0.00 0.00 0.02 0.07 0.19 0.47 0.81 1.03 1.25 1.38 1.15 0.86 0.83 0.93 0.99 0.88 0.70 0.60 0.58 0.50 0.39 0.33 0.30 0.29 0.27 0.23 0.22 0.21 0.22 0.23 0.26 0.31 0.34 0.38 0.43 0.47"}, "peaks_in_eV_(and_Mb)": {"r²SCAN, whole hole": "535.0 (1.44), 537.4 (1.04)", "r²SCAN, half a hole": "535.1 (1.45), 537.2 (1.32)", "LAK, whole hole": "534.9 (1.39), 537.4 (0.99)"}, "edge_eV": {"r²SCAN, whole hole": 532.73, "r²SCAN, half a hole": 532.73, "LAK, whole hole": 532.64}, "mean_energy_eV": {"r²SCAN, whole hole": 538.29, "r²SCAN, half a hole": 538.66, "LAK, whole hole": 538.27}}, "change_from_the_perfect_film_eV": {"edge": {"r²SCAN, whole hole": -0.07, "r²SCAN, half a hole": -0.07, "LAK, whole hole": -0.09}, "mean energy": {"r²SCAN, whole hole": -0.46, "r²SCAN, half a hole": -0.47, "LAK, whole hole": -0.45}}, "run_times": ["r²SCAN ground state, with core levels and field gradients, in VASP, 2 runs (170 to 171 atoms): 442 to 694 s each on 16 vCPUs (AMD EPYC, Intel Xeon).", "r²SCAN single point with a core hole, and its absorption at that density, in VASP, 2 runs (170 to 171 atoms): 1,797 to 2,545 s each on 16 vCPUs (AMD EPYC, Intel Xeon).", "r²SCAN single point with half a core hole, and its absorption at that density, in VASP, 2 runs (170 to 171 atoms): 2,531 to 3,107 s each on 16 vCPUs (Intel Xeon).", "LAK single point with a core hole, and its absorption at that density, in VASP, 2 runs (170 to 171 atoms): 1,673 to 3,176 s each on 16 vCPUs (AMD EPYC, Intel Xeon).", "LAK ground state, with core levels and field gradients, in VASP, 2 runs (170 to 171 atoms): 845 to 978 s each on 16 vCPUs (AMD EPYC)."]}